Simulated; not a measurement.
{"formula": "LiOsO3", "space_group": "R-3c", "property": "electric field gradients and quadrupole couplings", "method": {"name": "r²SCAN", "program": "dft", "known_error": "These runs use the DFT code's usual PAW data, as the ground state did."}, "notes": ["The gradients are for atoms at rest. Vzz is the tensor's principal value of largest size. A coupling is the size of eQVzz/h, for the isotope's tabulated quadrupole moment Q (Stone, IAEA, INDC(NDS)-0833, 2021).", "Spin–orbit coupling is left out, which can move the gradients at and beside Os. In our tests it moved some heavy elements' by next to nothing, and Bi's in Bi₂Se₃ by over half.", "We haven't compared a gradient at Os with measurement, so the known error doesn't cover it.", "The gradients are those of the magnetic state, whose order, uneven filling of the orbitals or slight distortion can give a site a gradient or an asymmetry that the structure's symmetry forbids. Where it makes a site's atoms differ, the largest is given. An NQR line leaves out the hyperfine field of that order, which would split it.", "The gradient at Os depends on how its open d shell is filled, which spin–orbit coupling, left out here, can change. In our tests on four salts of Fe with nearly degenerate d orbitals, the splittings were mostly 1.6 to 3 times too large.", "The remaining notes are on the crystal's structure and ground state.", "A real form can lie above another if it is made at high pressure or temperature. DFT can also misrank two forms, as r²SCAN puts rutile above anatase, and hcp Co above bcc.", "With spin–orbit coupling a gap in r²SCAN is usually too narrow, so it needn't be nearer the real one than the gap without.", "The magnetic orders were compared without spin–orbit coupling, which is strong on Os, and can change which is lowest.", "r²SCAN can choose the wrong magnetic order, or give one to a crystal that really has none."], "caution": "The crystal's structure or ground state is in some doubt; see the notes after the results.", "values": {"sites": {"Li": {"Vzz_1e21_V_per_m2": 0.25, "asymmetry": 0.0, "isotope": "7Li", "quadrupole_coupling_size_MHz": 0.241, "highest_NQR_line_MHz": 0.12}, "Os": {"Vzz_1e21_V_per_m2": 2.99, "asymmetry": 0.0, "Vzz_axis": "along c", "isotope": "189Os", "quadrupole_coupling_size_MHz": 62.1, "highest_NQR_line_MHz": 31.1}, "O": {"Vzz_1e21_V_per_m2": 8.5, "asymmetry": 0.24, "isotope": "17O", "quadrupole_coupling_size_MHz": 5.26, "highest_NQR_line_MHz": 1.56}}}, "structure": {"cell": {"a": 5.1, "c": 13.145}, "sites": [["Li", "6a", 0, 0, 0.25], ["Os", "6b", 0, 0, 0], ["O", "18e", 0.3744, 0, 0.25]], "relaxed_in": "r²SCAN", "starting_structure": "a calculated one from the Materials Project"}, "ground_state": {"method": "r²SCAN", "program": "dft", "energy_above_hull_meV_per_atom": 7, "magnetic_order": "antiferromagnetic"}, "notes_on_the_results": {"notes": ["By Löwdin's projections in the DFT code, Os's d orbitals hold 5.76 electrons, and dxy + dx²−y² − (dxz + dyz)/2 − dz² is −0.01, with z along the axis of Vzz. These counts move charge from anions to cations, so they compare only between sites with like neighbours, and to about 0.03 electron. A positive imbalance makes Vzz more positive, but uneven p orbitals, which aren't counted, often outweigh it.", "The remaining notes are on the crystal's structure and ground state.", "The crystal lies 7 meV per atom above another structure of this formula, one from the Materials Project in space group R3c.", "Without a U, the gap in r²SCAN of a compound with moments on an open d shell can be several times too narrow."]}, "run_times": {"this_property": ["r²SCAN single point with electric field gradients (10 atoms, 432 k-points, spin-polarised): 25 s on 4 vCPUs (Intel Xeon).", "r²SCAN single point (10 atoms, 432 k-points, spin-polarised): 31 s on 4 vCPUs (AMD EPYC).", "Together these used 3.7 vCPU-minutes."]}}